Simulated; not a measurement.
{"formula": "ScZrAu2", "space_group": "P4/mmm", "property": "Bader charges", "method": {"name": "r²SCAN, with Bader's analysis of the density", "program": "our DFT code", "known_error": "In our tests on over 100 crystals, our DFT code's and VASP's mean charges of an element differed by 0.01 e in the median, and by about 0.3 e at most, in perchlorates, where our DFT code's match a calculation with all the electrons."}, "notes": ["A Bader charge is not an oxidation state: in a salt it's usually smaller, and in an alloy it also counts how the atoms share the space.", "Our own script averages the atoms' charges, and gives any maximum of the density on a bond between two like atoms of a non-metal or metalloid to those atoms.", "Electrons between the atoms, as in an electride, count as an atom's unless the density has a maximum there.", "The values leave out spin–orbit coupling.", "The remaining notes are on the crystal's structure and ground state.", "r²SCAN can give a metal moments that are too large, or that the real one lacks, and can choose the wrong order."], "caution": "The crystal's structure or ground state is in some doubt; see the notes after the results.", "values": {"mean_charges_e": {"Sc": 1.67, "Zr": 1.52, "Au": -1.59}, "mean_basin_volumes_Å3": {"Sc": 10.4, "Zr": 15.6, "Au": 26.2}}, "structure": {"cell": {"a": 3.315, "c": 7.135}, "sites": [["Sc", "1a", 0, 0, 0], ["Zr", "1b", 0, 0, 0.5], ["Au", "2h", 0.5, 0.5, 0.2318]], "relaxed_in": "r²SCAN", "starting_structure": "a calculated one from the Alexandria database"}, "ground_state": {"method": "r²SCAN", "program": "our DFT code", "energy_above_hull_meV_per_atom": 43, "magnetic_order": "ferromagnetic", "kind_of_order_is_decided_in_this_method": false}, "notes_on_the_results": {"notes": ["The remaining notes are on the crystal's structure and ground state.", "Another structure of this formula, one built by analogy with a form of ScZrSi₂, in space group Amm2, lies 30 meV per atom below the crystal.", "The magnetic order is undecided, since the lowest states are too close to rank with confidence."]}, "run_times": {"this_property": ["Our DFT code, r²SCAN single point with Bader charges, 2 runs (4 atoms, 2,700 k-points, spin-polarised): 94 s to 2.5 min each on 4 vCPUs (Intel Xeon)."]}}